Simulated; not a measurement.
{"formula": "Co4Pt3", "space_group": "I4/mmm", "property": "orbital make-up of the electronic states", "method": {"name": "r²SCAN, with Löwdin's projections of the states", "program": "our DFT code", "known_error": "In our tests on 61 crystals, our DFT code and VASP agreed within 0.05 eV on a centre and 1 point on a share nine times in ten, but another choice of orbitals often changes a share by 10 to 60% of itself, and typically moves a centre by 0.1 eV, or by 0.3 for an early metal's d and 0.7 for a metal's p."}, "notes": ["Our DFT code projects the states on free atoms' orbitals, made orthogonal by Löwdin's method, and our own script averages over energy, so counts and shares are approximate.", "A shell's centre is the mean energy of the middle 80% of its filled states, over all its element's atoms, and its marks are the means around their 10% and 90% points. Its count includes its share of the bonds, so a formally empty shell has one too.", "Energies are from the Fermi level, and states are counted down to −12 eV. A shell may have gaps between its marks, so its centre is a mean and needn't be a level. Weight in a distant band can pull a mark far out, and the centre too.", "Densities of states are of both spins, and are converged to about 5%, except beside narrow peaks and in dips. Those at the Fermi level are averaged over about 0.1 eV, so beside a steep edge they take in its tail.", "The rest of the states lies in shells that aren't named, such as most elements' outer s, or in no orbital, as between the atoms. Most metals' empty p shells aren't projected on, so their neighbours' counts and shares take in part of that weight.", "These states are calculated without spin–orbit coupling, which would split Pt 5d.", "The remaining notes are on the crystal's structure and ground state.", "r²SCAN puts the magnetic metals Cr, Fe and Co too low in energy beside many of their compounds, so one that has been made can seem unstable, most of all where that element is among its competing phases.", "r²SCAN can give a metal moments that are too large, or that the real one lacks, and can choose the wrong order."], "values": {"filled_shells": {"Co 3d": {"electrons_per_atom": 7.7, "centre_eV": -2.85, "lower_mark_eV": -5.1, "upper_mark_eV": -0.7}, "Pt 5d": {"electrons_per_atom": 9.0, "centre_eV": -3.75, "lower_mark_eV": -6.3, "upper_mark_eV": -1.0}}, "states_at_the_fermi_level_per_eV_per_atom": 0.76, "mean_states_per_eV_per_atom_in_ranges_from_the_fermi_level": {"−1.5 to 0 eV": 1.15, "−0.3 to 0 eV": 0.87, "0 to 0.3 eV": 0.79, "0 to 1.5 eV": 0.97}, "shares_at_the_fermi_level_percent": {"Co 3d": 63, "Pt 5d": 26, "the rest": 12}, "states_at_the_fermi_level_per_eV_per_atom_of_its_element": {"Co 3d": 0.84, "Pt 5d": 0.46}}, "structure": {"cell": {"a": 2.675, "c": 25.184}, "sites": [["Co", "4e", 0, 0, 0.1354], ["Co", "4e", 0, 0, 0.4263], ["Pt", "2a", 0, 0, 0], ["Pt", "4e", 0, 0, 0.2924]], "relaxed_in": "r²SCAN", "starting_structure": "a calculated one from the Alexandria database"}, "ground_state": {"method": "r²SCAN", "program": "our DFT code", "energy_above_hull_meV_per_atom": 71, "magnetic_order": "ferromagnetic"}, "notes_on_the_results": {"notes": ["Within 1.5 eV of the Fermi level the density of states, per eV and atom and averaged over about 0.1 eV, is highest (1.76) at +0.90 eV. It stays above half of that from +0.58 to +1.18 eV. Within 1.5 eV of the Fermi level it is lowest (0.35) at the upper end of that range."]}, "run_times": {"this_property": ["Our DFT code, r²SCAN single point with density of states (7 atoms, 13×13×13 k-mesh, 25×25×25 k-mesh for the density of states, spin-polarised): 79 s on 16 vCPUs (AMD EPYC)."]}}